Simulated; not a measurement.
{"formula": "PdPS", "space_group": "Pbcn", "property": "Seebeck coefficient against doping and temperature", "of": {"carriers": "electrons"}, "method": {"name": "Boltzmann equation at a constant relaxation time, on r²SCAN's bands with spin–orbit coupling and without rVV10", "program": "The DFT code and BoltzTraP2 26.3.1", "known_error": "In our only tests with gaps over 1 eV in r²SCAN, on three oxides and TiCoSb, whose gaps reach 2.2 eV, it fell short of all 14 measured coefficients, typically by a third. Our checks add no k-points between the lines that a note describes, so a value can occasionally be off by several times what they show, above all where many bands cross near an edge, as in a supercell."}, "notes": ["Each mass is that of one parabolic band with as many electrons and the same conductivity or Seebeck coefficient. Those are of the electrons alone, and count the undoped crystal's own among them.", "While one sign of carrier conducts, the coefficient depends on how the relaxation time changes with energy, and not on its length. The second set of values has scattering in proportion to the density of states, which in doped crystals missed measurements by more, nearly always falling short, and sometimes had the wrong sign.", "The highest power factor is sought among the dopings of 10¹⁷ to 10²¹ per cm³ that give the coefficient the carriers' own sign, and leave the Fermi level within 0.5 eV of the gap.", "Doping only moves the Fermi level in the static crystal's bands, which is crude at 10²¹ per cm³. Phonon drag and polarons are left out, and whether the crystal can be so doped or so heated isn't calculated."], "caution": "Some of these results are doubtful; see the notes after them.", "structure": {"cell": {"a": 13.397, "b": 5.686, "c": 5.705}, "sites": [["Pd", "8d", 0.1128, 0.2468, 0.1588], ["P", "8d", 0.0815, 0.1305, 0.7811], ["S", "8d", 0.1525, 0.364, 0.5455]], "relaxed_in": "r²SCAN+rVV10", "starting_structure": "a calculated one from the Materials Project"}, "values": {"net_doping_per_cm3": [1e+18, 1e+19, 1e+20, 1e+21], "seebeck_coefficient_microvolt_per_K": {"300 K": [-604, -406, -212, -50], "600 K": [-677, -479, -282, -101], "900 K": [-460, -517, -328, -144]}, "seebeck_coefficient_with_scattering_by_density_of_states_microvolt_per_K": {"300 K": [-569, -373, -189, -30], "600 K": [-647, -449, -253, -57], "900 K": [-547, -480, -286, -90]}, "seebeck_coefficient_by_axis_microvolt_per_K": {"a": {"300 K": [-548, -350, -154, null], "600 K": [-623, -433, -240, null], "900 K": [464, -385, -328, null]}, "b": {"300 K": [-617, -419, -223, -51], "600 K": [-684, -486, -288, -105], "900 K": [-571, -527, -335, -150]}, "c": {"300 K": [-601, -403, -211, -50], "600 K": [-675, -477, -280, -97], "900 K": [-581, -517, -324, -137]}}, "conductivity_over_relaxation_time_1e18_per_ohm_m_s": {"300 K": [0.035, 0.35, 3.4, 31], "600 K": [0.032, 0.32, 3.1, 28], "900 K": [0.058, 0.29, 2.8, 24]}, "conductivity_over_relaxation_time_by_axis_1e18_per_ohm_m_s": {"a": {"300 K": [0.0056, 0.055, 0.47, null], "600 K": [0.0033, 0.032, 0.3, null], "900 K": [0.02, 0.028, 0.25, null]}, "b": {"300 K": [0.036, 0.36, 3.6, 36], "600 K": [0.035, 0.35, 3.5, 32], "900 K": [0.062, 0.33, 3.2, 29]}, "c": {"300 K": [0.062, 0.62, 6.1, 55], "600 K": [0.057, 0.56, 5.6, 49], "900 K": [0.093, 0.5, 4.9, 42]}}, "undoped_seebeck_coefficient_microvolt_per_K": {"600 K": -424, "900 K": -294}, "undoped_seebeck_coefficient_with_scattering_by_density_of_states_microvolt_per_K": {"600 K": -743, "900 K": -484}, "undoped_seebeck_coefficient_by_axis_microvolt_per_K": {"a": {"600 K": 824, "900 K": 598}, "b": {"600 K": -690, "900 K": -484}, "c": {"600 K": -767, "900 K": -516}}, "undoped_conductivity_over_relaxation_time_1e18_per_ohm_m_s": {"600 K": 0.0011, "900 K": 0.045}, "undoped_conductivity_over_relaxation_time_by_axis_1e18_per_ohm_m_s": {"a": {"600 K": 0.00064, "900 K": 0.026}, "b": {"600 K": 0.001, "900 K": 0.044}, "c": {"600 K": 0.0015, "900 K": 0.066}}, "undoped_carriers_of_each_sign_per_cm3": {"600 K": 2.4e+16, "900 K": 1.2e+18}, "fermi_level_above_the_conduction_band_bottom_eV": {"300 K": [-0.12, -0.06, 0.01, 0.16], "600 K": [-0.29, -0.17, -0.04, 0.14], "900 K": [-0.44, -0.3, -0.12, 0.11]}, "conductivity_mass_in_electron_masses": {"300 K": [0.81, 0.82, 0.83, 0.92], "600 K": [0.89, 0.89, 0.9, 1.0], "900 K": [1.0, 1.0, 1.0, 1.2]}, "seebeck_mass_in_electron_masses": {"300 K": [2.4, 2.3, 2.3, 1.7], "600 K": [2.1, 2.1, 2.0, 1.8], "900 K": [2.0, 2.0, 2.0, 1.9]}, "highest_power_factor_over_relaxation_time_1e10_W_per_m_K2_s": {"300 K": 17, "600 K": 34, "900 K": 51}, "doping_at_that_power_factor_per_cm3": {"300 K": 2e+20, "600 K": 4e+20, "900 K": 7e+20}, "seebeck_coefficient_at_that_power_factor_microvolt_per_K": {"300 K": -155, "600 K": -165, "900 K": -166}, "gap_of_these_bands_eV": 1.03}, "ground_state": {"method": "r²SCAN+rVV10", "program": "dft", "energy_above_hull_meV_per_atom": 0, "magnetic_order": "none"}, "notes_on_the_results": {"notes": ["The undoped crystal's own electrons and holes change the coefficient by 10 μV/K or more up to 10¹⁸ per cm³ at 900 K, and the second set's often at heavier doping and lower temperature too. Those values hang on the gap, and on giving electrons and holes the same relaxation time. r²SCAN usually makes a gap too narrow. HSE06 gives these bands a gap of 1.80 eV.", "The bands have a gap of 1.03 eV, against a gap of 1.04 eV without spin–orbit coupling.", "The sums count the calculated bands' states within 1.2 eV of the band edges, with BoltzTraP2's limit on the Fermi function's argument (fd._FD_XMAX) set to 60. For the second set, our script finds the mean squared velocity at each energy in bins of 0.005 meV, on up to eight randomly shifted k-meshes.", "BoltzTraP2 interpolated the bands from 1,381 k-points that symmetry leaves distinct, and misses further points near the edges by about 1 meV. The crystal's lattice planes lie up to 13.4 Å apart, so each k-point near a band edge was put on a line of 16 across the zone, at right angles to those planes. As a check, the sums were repeated with lines of half as many, and with a Fourier series that is smoother from one line to the next, each time with other random shifts. That changes the given tables of Seebeck coefficients and conductivities by 5% or less, with a coefficient's size taken as at least 86 μV/K and at most 500. Any that it changes by over 5%, or doesn't give, is null, as is an axis's coefficient wherever its conductivity is. So is any mass or power factor that rests on one, or itself changes by over 10%, or whose best doping isn't settled.", "The undoped values hang on the gap, and the coefficient above all on the assumption that electrons and holes have the same relaxation time. At 600 K they hold only for a perfect crystal, since a real one's defects can outnumber so few carriers. At 300 K so few carriers cross the gap that they aren't given.", "The values without an axis are for grains of all orientations side by side. It can conduct under 5% as well along a as it does at best, so the coefficient there is of little use, and a few carriers of the other sign can set it.", "The remaining notes are on the crystal's structure and ground state.", "Learned potentials relaxed some other structures of this formula and put them higher, and DFT didn't calculate them, so one may still be lower.", "At its size, the gap in r²SCAN+rVV10 is typically 20 to 40% too narrow, by our tests, and can be under half the real one."]}, "run_times": {"this_property": ["r²SCAN single point (24 atoms, 24 k-points): 19 s on 4 vCPUs (Intel Xeon 6975P-C).", "r²SCAN single point (24 atoms, 100 k-points): 8 s on 16 vCPUs (AMD EPYC).", "r²SCAN single point with band energies (24 atoms, 24 k-points, bands at 73 k-points): 24 s on 16 vCPUs (Intel Xeon).", "r²SCAN single point with band energies, 3 runs (24 atoms, 24 k-points): from 17 s (bands at 31 k-points) to 67 s (bands at 41 k-points) on 4 vCPUs, summing to 1.9 min.", "r²SCAN+SOC single point with band energies (24 atoms, 24 k-points, bands at 27 k-points): 3.4 min on 4 vCPUs (Intel Xeon Platinum 8259CL).", "r²SCAN+SOC single point with band energies, 10 runs (24 atoms, 24 k-points): from 36 s (bands at 49 k-points) to 8.9 min (bands at 148 k-points) on 16 vCPUs, summing to 29 min.", "BoltzTraP2, band interpolation and Boltzmann transport, 3 runs (24 atoms, 18 bands): from 28 s (751 irreducible k-points) to 37 s (1,381 irreducible k-points) on 4 vCPUs (AMD EPYC), summing to 1.7 min.", "Together these used 8.5 vCPU-hours."]}}